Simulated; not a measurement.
{"formula": "C15H14N3O2Pd", "space_group": "P-1", "property": "band gap", "method": {"name": "HSE06, without phonons or spin–orbit coupling, but for the values that name the coupling", "program": "dft", "known_error": ""}, "notes": ["If this gap lies between the filled and the empty d levels of Pd, excitations within that shell can absorb light far below it.", "Coordinates of k are in the reciprocal axes of the conventional cell."], "caution": "The crystal's structure or ground state is in some doubt; see the notes after the results.", "structure": {"cell": {"a": 6.218, "b": 10.137, "c": 11.028, "alpha": 86.79, "beta": 80.43, "gamma": 77.74}, "sites": [["N", "2i", -0.0047, 0.389, 0.2833], ["N", "2i", 0.15, 0.509, 0.6718], ["N", "2i", 0.1434, 0.3314, 0.353], ["H", "2i", 0.0418, 0.1065, 0.5338], ["H", "2i", 0.0142, 0.4443, 0.9055], ["H", "2i", 0.0277, 0.1891, 0.1917], ["H", "2i", 0.1404, 0.7316, 0.4486], ["H", "2i", 0.1201, 0.7626, 0.0179], ["H", "2i", 0.2208, 0.8746, 0.3655], ["H", "2i", 0.1679, 0.6608, 0.2168], ["H", "2i", 0.2513, 0.0257, 0.6863], ["H", "2i", 0.255, 0.3437, 0.058], ["H", "2i", 0.2432, 0.9816, 0.0931], ["H", "2i", 0.2995, 0.6593, 0.9034], ["H", "2i", 0.3514, 0.8182, 0.9296], ["H", "2i", 0.3895, 0.1286, 0.847], ["H", "2i", 0.409, 0.5565, 0.367], ["Pd", "2i", 0.1667, 0.4165, 0.5112], ["C", "2i", 0.1309, 0.8402, 0.4506], ["C", "2i", 0.1937, 0.4204, 0.8797], ["C", "2i", 0.1886, 0.1441, 0.2163], ["C", "2i", 0.2673, 0.2085, 0.3054], ["C", "2i", 0.2875, 0.4482, 0.7594], ["C", "2i", 0.2939, 0.7306, 0.9753], ["C", "2i", 0.3107, 0.0269, 0.1612], ["C", "2i", 0.33, 0.3641, 0.9646], ["C", "2i", 0.3476, 0.6384, 0.1886], ["C", "2i", 0.4074, 0.9775, 0.7153], ["C", "2i", 0.4343, 0.8116, 0.5577], ["C", "2i", 0.4381, 0.6675, 0.0681], ["C", "2i", 0.4725, 0.1424, 0.3426], ["C", "2i", 0.4836, 0.0351, 0.8057], ["C", "2i", 0.5177, 0.419, 0.7257], ["O", "2i", 0.2235, 0.8725, 0.5539], ["O", "2i", 0.4685, 0.2707, 0.5216]], "relaxed_in": "r²SCAN+rVV10", "starting_structure": "a measured one from the Crystallography Open Database"}, "values": {"band_gap_eV": 2.53, "gap_type": "indirect", "valence_top_at": "Γ", "conduction_bottom_at": "zone-boundary point k = (0, 0.5, 0.5)", "least_direct_gap_eV": 2.58, "least_direct_gap_at": "zone-boundary point k = (0, 0.5, 0)", "band_gap_with_spin_orbit_eV": 2.51}, "ground_state": {"method": "r²SCAN+rVV10", "program": "dft", "energy_above_hull_meV_per_atom": 258, "band_gap_eV": 1.72, "magnetic_order": "none"}, "notes_on_the_results": {"notes": ["The gap with spin–orbit coupling is HSE06's, less the 0.02 eV that the coupling takes from the gap in r²SCAN on this structure.", "The remaining notes are on the crystal's structure and ground state.", "Its volume ends 6% smaller and its cell's a ends 6% shorter than in the measured structure from which it began. The calculation leaves out thermal and zero-point expansion."]}, "run_times": {"this_property": ["HSE06 single point with band energies (70 atoms, 16 k-points, bands at 4 k-points): 54 s on 32 vCPUs (Intel Xeon).", "r²SCAN single point, 2 runs (70 atoms): 9 s (16 k-points) and 54 s (72 k-points) on 16 vCPUs (Intel Xeon).", "r²SCAN single point with band energies, 2 runs (70 atoms, 16 k-points): 19 s (bands at 79 k-points) and 34 s (bands at 37 k-points) on 16 vCPUs.", "r²SCAN+SOC single point with band energies (70 atoms, 16 k-points, with a search for the band edges over many further k-points): 36 s on 16 vCPUs (AMD EPYC).", "Together these used 69 vCPU-minutes.", "Of these, the runs added for a study of the band edges with spin–orbit coupling (methods run: r²SCAN, r²SCAN+SOC) used 41 vCPU-minutes.", "A calculation may also rest on runs that weren't added for it."]}}